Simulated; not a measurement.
{"formula": "MgZn7Se8", "space_group": "F-43m", "property": "a dopant's or impurity's charge states, levels and formation energy", "of": {"defect": "W on Zn's site", "site": ["Zn", "4b", 0.5, 0.5, 0.5]}, "series": ["Guests on Zn's site in MgZn7Se8 (F-43m)", "W on Zn's site in different crystals"], "results": {"r²SCAN": {"method": {"name": "r²SCAN supercell at one k-point, searched from several starting structures in PBEsol, corrected for its size, and set against HSE06's band edges, with the energies of the states that are stable or nearly so from a larger supercell of 128 atoms", "program": "VASP 6.6.1 for the supercells and the alignment of the band edges, and our DFT code for the host's permittivities, gap in HSE06 and competing phases, with our own scripts for the search, the relaxations and the size correction", "known_error": "As it's run here, against 33 measured levels of 4d and 5d metals on a site (21 in Si or Ge), this method was 0.18 eV off on average, or 14% of the gap (35% at worst), and mostly too high, where guessing mid-gap is 26% off. Any that it didn't find in the gap (5) count as at its edge. That passed our mark. The tests of the method as it's run here weren't blind: the calculation, and our rules for which values count, were refined after results on those cases had been seen, though nothing was fitted to them. Formation energies were checked only for 8 interstitial 3d metals in Si, and were 0.43 eV (16%) from measured ones on average, and mostly too low.", "formation_energies": "They are VASP's, all lowered by 0.06 eV, which is our DFT code's difference from it on single points at a charge of +2, each with its own elements. That is because VASP's PAW files here are lighter."}, "values": {"host_band_gap_in_HSE06_eV": 2.5, "stable_charges": [2, 1, 0], "transition_levels": [{"charges": "+2/+1", "above_valence_band_eV": 1.38, "below_conduction_band_eV": 1.12}, {"charges": "+1/0", "above_valence_band_eV": 1.98, "below_conduction_band_eV": 0.51}], "formation_energy_with_fermi_level_at_valence_band_top_eV": {"+4": 1.14, "+3": 0.85, "+2": 0.75, "+1": 2.13, "0": 4.11, "-1": 6.8}, "formation_energy_with_fermi_level_in_mid_gap_eV": 3.25, "growth_for_these_energies": {"favours_the_defect": "most", "chemical_potentials_from_elements_at_0_K_eV": {"W": 0.0, "Zn": -0.79}, "in_equilibrium_with": ["the phases into which the crystal would decompose, in its place", "elemental W", "solid WSe₂ from the Materials Project", "solid ZnSe from the Materials Project"]}, "unpaired_electrons": {"+2": 2, "+1": null, "0": null}, "capture_of_a_carrier": {"charge_before": 1, "captures": "hole", "zero_phonon_line_eV": 1.38, "relaxation_energy_eV": 0.37, "mean_phonon_energy_meV": 22, "huang_rhys_factor": 17.0, "classical_barrier_to_nonradiative_capture_eV": 0.67, "emission_peak_if_radiative_eV": 1.0, "emission_width_at_300_K_eV": 0.34}}, "bader_charges": {"method": "Bader's partition of r²SCAN's density in our DFT code, on VASP's structures and spins, in units of e. They are usually much smaller than formal charges.", "by_the_cell's_charge": {"+2": {"guest": 1.37, "atom_that_it_replaces": 0.84, "nearest_neighbours": [{"element": "Se", "count": 4, "mean_charge": -0.77, "in_the_perfect_crystal": -0.84}]}, "+1": {"guest": 1.2, "atom_that_it_replaces": 0.84, "nearest_neighbours": [{"element": "Se", "count": 4, "mean_charge": -0.82, "in_the_perfect_crystal": -0.84}]}, "0": {"guest": 0.96, "atom_that_it_replaces": 0.84, "nearest_neighbours": [{"element": "Se", "count": 4, "mean_charge": -0.86, "in_the_perfect_crystal": -0.84}]}}}, "second_code": {"method": "Our DFT code repeated the stable states in r²SCAN as single points on VASP's structures and spins, with its own PAW files and its own energies of the elements. It then searched each for a lower electronic state, with the spin free and the atoms held. The structures, the band edges, any change in a larger supercell and any hydrogen-like estimate are taken from the first calculation, so those aren't checked.", "levels_above_valence_band": {"(+2/+1)": {"VASP_eV": 1.38, "dft_eV": 1.38, "difference_as_percent_of_the_gap": 0.3}, "(+1/0)": {"VASP_eV": 1.98, "dft_eV": 1.99, "difference_as_percent_of_the_gap": 0.4}}, "formation_energy_from_the_elements_in_mid_gap": {"VASP_eV": 4.09, "dft_eV": 4.03, "difference_as_percent": -1.5}, "search_by_charge": {"+2": "It found no state more than 0.05 eV lower.", "+1": "It found no state more than 0.05 eV lower.", "0": "It found no state more than 0.05 eV lower."}}}, "HSE06": {"method": {"name": "HSE06 supercell at one k-point, with the atoms relaxed from where r²SCAN left them after a search in PBEsol, and corrected for its size, with r²SCAN's changes of energy in a larger supercell of 128 atoms", "program": "Our DFT code, after the semilocal runs in VASP 6.6.1, with our own scripts for the search, the relaxations and the size correction", "known_error": "As it's run here, against 33 measured levels of 4d and 5d metals on a site (21 in Si or Ge), this method was 0.12 eV off on average, or 10% of the gap (32% at worst), and mostly too high, where guessing mid-gap is 26% off. Any that it didn't find in the gap (6) count as at its edge. That passed our mark. The tests of the method as it's run here weren't blind: the calculation, and our rules for which values count, were refined after results on those cases had been seen, though nothing was fitted to them."}, "values": {"host_band_gap_eV": 2.5, "stable_charges": [2, 1, 0], "transition_levels": [{"charges": "+2/+1", "above_valence_band_eV": 1.27, "below_conduction_band_eV": 1.22}, {"charges": "+1/0", "above_valence_band_eV": 1.91, "below_conduction_band_eV": 0.59}], "capture_of_a_carrier": {"charge_before": 1, "captures": "hole", "zero_phonon_line_eV": 1.27, "relaxation_energy_eV": 0.44, "mean_phonon_energy_meV": 22, "huang_rhys_factor": 20.1, "classical_barrier_to_nonradiative_capture_eV": 0.39, "emission_peak_if_radiative_eV": 0.83, "emission_width_at_300_K_eV": 0.37}}}, "DD-RSH-CAM": {"method": {"name": "DD-RSH-CAM supercell at one k-point, with the atoms relaxed from where r²SCAN left them after a search in PBEsol, and corrected for its size, with r²SCAN's changes of energy in a larger supercell of 128 atoms", "program": "Our DFT code, after the semilocal runs in VASP 6.6.1, with our own scripts for the search, the relaxations and the size correction", "known_error": "As it's run here, against 31 measured levels of 4d and 5d metals on a site (21 in Si or Ge), this method was 0.17 eV off on average, or 13% of the gap (32% at worst), and mostly too high, where guessing mid-gap is 25% off. Any that it didn't find in the gap (6) count as at its edge. That passed our mark. It gave no value for 2 more. The tests of the method as it's run here weren't blind: the calculation, and our rules for which values count, were refined after results on those cases had been seen, though nothing was fitted to them."}, "values": {"host_band_gap_eV": 3.2, "stable_charges": [2, 1, 0, -1], "transition_levels": [{"charges": "+2/+1", "above_valence_band_eV": 1.5, "below_conduction_band_eV": 1.7}, {"charges": "+1/0", "above_valence_band_eV": 2.2, "below_conduction_band_eV": 1.0}, {"charges": "0/-1", "above_valence_band_eV": 3.07, "below_conduction_band_eV": 0.13}], "capture_of_a_carrier": {"charge_before": 2, "captures": "electron", "zero_phonon_line_eV": 1.7, "relaxation_energy_eV": 0.4, "mean_phonon_energy_meV": 23, "huang_rhys_factor": 17.2, "classical_barrier_to_nonradiative_capture_eV": 1.07, "emission_peak_if_radiative_eV": 1.3, "emission_width_at_300_K_eV": 0.35}}}}, "agreement": "The functionals r²SCAN, HSE06 and DD-RSH-CAM agree that this defect can turn positive (a donor level), but not on whether it can also turn negative (an acceptor level): in r²SCAN and HSE06 it is stable at a charge of +2, +1 and 0; in DD-RSH-CAM at +2, +1, 0 and −1. A level counts here however deep it is, and needn't dope the crystal. Of the levels that can be compared, (+1/0) differs most: r²SCAN, HSE06 and DD-RSH-CAM put it 79%, 76% and 69% of the way up their gaps, and differ by 10% of the gap. These results aren't independent: the hybrids start from r²SCAN's structures and spins, or from each other's, and try no other charge, and r²SCAN takes HSE06's band edges.", "formation_energy_from_the_elements_in_mid_gap": {"about": "The guest comes from its element at 0 K, and any atom that it replaces returns to its own, so no compound limits their chemical potentials. The Fermi level is in the middle of HSE06's gap, and each method has its own lowest charge there. The elements have r²SCAN's structures and magnetic orders in each method, but for weak moments and moves worth under 0.05 eV, and any change that r²SCAN found in a larger supercell is added in each. Unless it's noted otherwise, the r²SCAN and rev-vdW-DF2 values are VASP's, shifted by our DFT code's difference from it on single points in r²SCAN. The HSE06 value comes from the same code and supercells as its levels, with no dispersion forces. The rev-vdW-DF2 value comes from single points in VASP on r²SCAN's structures and spins, at each charge within 0.5 eV of the lowest in r²SCAN. HSE06's and rev-vdW-DF2's formation energies haven't been checked against measurements. HSE06's value rests on elemental W, and a hybrid is poorly suited to a metal with partly filled d bands.", "r²SCAN": {"program": "VASP, shifted towards our DFT code", "charge": 2, "energy_eV": 4.03}, "HSE06": {"program": "our DFT code", "charge": 2, "energy_eV": 4.23, "by_charge_with_fermi_level_at_valence_band_top_eV": {"+2": 1.73, "+1": 3.0, "0": 4.91}}, "rev-vdW-DF2": {"program": "VASP, shifted towards our DFT code", "charge": 2, "energy_eV": 4.18}, "agreement": {"on_the_sign": "they agree", "spread_eV": 0.2, "spread_as_percent_of_the_mean_size": 5}}, "explaining_quantities": {"about": "These are for the first supercell, and the charges that came out stable, except those whose energy is only an estimate. Each functional relaxes from the last one's structure, and stops once it's predicted to gain under 8 meV more (16 in r²SCAN, after its first step), so distances may be a few hundredths of an Å off its own minimum, or still the last one's. One k-point can split bonds that should be equal, by as much as 6% for a soft centre in a narrow gap, and so a splitting of that size doesn't show a real distortion. A guest's move off its site may be false too. Orbitals are Kohn–Sham ones at the supercell's one k-point, which misses the band edges, and count from that functional's own valence-band top with no correction for the cell's charge, so they aren't transition levels. The nearest atoms needn't all be bonded.", "host_band_edges_on_r²SCAN's_structure_with_the_mean_potentials_aligned": {"r²SCAN": {"valence_band_top_eV": 0.0, "conduction_band_bottom_eV": 1.95}, "HSE06": {"valence_band_top_eV": -0.34, "conduction_band_bottom_eV": 2.16}}, "host_static_permittivity_in_r²SCAN_principal_values": [9.2, 9.2, 9.2], "r²SCAN": {"moments_and_shares": "within VASP's atomic spheres", "nearest_atoms_of_the_replaced_atom_Å": {"Se": [2.47, 2.47, 2.47, 2.47]}, "by_charge": {"+2": {"nearest_atoms_Å": {"Se": [2.45, 2.45, 2.45, 2.45]}, "guest_off_its_site_Å": 0.02, "largest_move_of_a_host_atom_Å": 0.11, "the_cell's_moment_μB": 2, "moment_on_the_guest_μB": 1.61, "highest_filled_orbital": {"eV": 0.07, "percent_on_the_guest": 53}, "lowest_empty_orbital": {"eV": 1.59, "percent_on_the_guest": 65}}, "+1": {"is_settled": false, "nearest_atoms_Å": {"Se": [2.49, 2.5, 2.49, 2.5]}, "guest_off_its_site_Å": 0.14, "largest_move_of_a_host_atom_Å": 0.17, "the_cell's_moment_μB": 3, "moment_on_the_guest_μB": 2.3, "highest_filled_orbital": {"eV": 1.22, "percent_on_the_guest": 65}, "lowest_empty_orbital": {"eV": 1.95, "percent_on_the_guest": 68}}, "0": {"is_settled": false, "nearest_atoms_Å": {"Se": [2.54, 2.54, 2.57, 2.58]}, "guest_off_its_site_Å": 0.04, "largest_move_of_a_host_atom_Å": 0.14, "the_cell's_moment_μB": 4, "moment_on_the_guest_μB": 2.95, "highest_filled_orbital": {"eV": 1.78, "percent_on_the_guest": 68}, "lowest_empty_orbital": {"eV": 2.19, "percent_on_the_guest": 71}}}}, "HSE06": {"moments_and_shares": "Hirshfeld's and Voronoi's, in our DFT code", "nearest_atoms_of_the_replaced_atom_Å": {"Se": [2.47, 2.47, 2.47, 2.47]}, "by_charge": {"+2": {"nearest_atoms_Å": {"Se": [2.44, 2.44, 2.44, 2.44]}, "guest_off_its_site_Å": 0.03, "largest_move_of_a_host_atom_Å": 0.11, "the_cell's_moment_μB": 2, "moment_on_the_guest_μB": 1.54, "highest_filled_orbital": {"eV": 0.03, "percent_on_the_guest": 36}, "lowest_empty_orbital": {"eV": 2.19, "percent_on_the_guest": 47}}, "+1": {"nearest_atoms_Å": {"Se": [2.49, 2.5, 2.5, 2.5]}, "guest_off_its_site_Å": 0.16, "largest_move_of_a_host_atom_Å": 0.19, "the_cell's_moment_μB": 3, "moment_on_the_guest_μB": 2.3, "highest_filled_orbital": {"eV": 1.14, "percent_on_the_guest": 48}, "lowest_empty_orbital": {"eV": 2.53, "percent_on_the_guest": 52}}, "0": {"nearest_atoms_Å": {"Se": [2.54, 2.54, 2.55, 2.56]}, "guest_off_its_site_Å": 0.07, "largest_move_of_a_host_atom_Å": 0.13, "the_cell's_moment_μB": 4, "moment_on_the_guest_μB": 3.0, "highest_filled_orbital": {"eV": 1.76, "percent_on_the_guest": 52}, "lowest_empty_orbital": {"eV": 2.86, "percent_on_the_guest": 53}}}}, "DD-RSH-CAM": {"moments_and_shares": "Hirshfeld's and Voronoi's, in our DFT code", "nearest_atoms_of_the_replaced_atom_Å": {"Se": [2.47, 2.47, 2.47, 2.47]}, "by_charge": {"+2": {"nearest_atoms_Å": {"Se": [2.43, 2.43, 2.43, 2.43]}, "guest_off_its_site_Å": 0.03, "largest_move_of_a_host_atom_Å": 0.11, "the_cell's_moment_μB": 2, "moment_on_the_guest_μB": 1.58, "highest_filled_orbital": {"eV": -0.08, "percent_on_the_guest": 27}, "lowest_empty_orbital": {"eV": 2.69, "percent_on_the_guest": 47}}, "+1": {"nearest_atoms_Å": {"Se": [2.49, 2.49, 2.49, 2.5]}, "guest_off_its_site_Å": 0.17, "largest_move_of_a_host_atom_Å": 0.2, "the_cell's_moment_μB": 3, "moment_on_the_guest_μB": 2.34, "highest_filled_orbital": {"eV": 1.1, "percent_on_the_guest": 46}, "lowest_empty_orbital": {"eV": 3.08, "percent_on_the_guest": 51}}, "0": {"nearest_atoms_Å": {"Se": [2.53, 2.53, 2.55, 2.57]}, "guest_off_its_site_Å": 0.06, "largest_move_of_a_host_atom_Å": 0.13, "the_cell's_moment_μB": 4, "moment_on_the_guest_μB": 3.06, "highest_filled_orbital": {"eV": 1.78, "percent_on_the_guest": 51}, "lowest_empty_orbital": {"eV": 3.44, "percent_on_the_guest": 52}}, "-1": {"nearest_atoms_Å": {"Se": [2.55, 2.6, 2.6, 2.6]}, "guest_off_its_site_Å": 0.12, "largest_move_of_a_host_atom_Å": 0.2, "the_cell's_moment_μB": 5, "moment_on_the_guest_μB": 3.66, "highest_filled_orbital": {"eV": 2.38, "percent_on_the_guest": 55}, "lowest_empty_orbital": {"eV": 4.1, "percent_on_the_guest": 2}}}}}, "structure": {"host": {"relaxed_in": "r²SCAN", "relaxed_by": "our DFT code", "cell": {"a": 11.404}, "sites": [["Mg", "4a", 0, 0, 0], ["Zn", "4b", 0.5, 0.5, 0.5], ["Zn", "24g", 0.0001, 0.25, 0.25], ["Se", "16e", 0.128, 0.128, 0.128], ["Se", "16e", 0.6251, 0.6251, 0.6251]], "starting_structure": "an ordered model of a disordered alloy, made by putting other elements into a structure from the Materials Project or the Crystallography Open Database and relaxing it with the learned potential PET-OMat"}, "defect_in_r²SCAN": {"supercell_vectors_Å": [[0.0, 11.404, 0.0], [-11.404, 0.0, 0.0], [0.0, 0.0, 11.404]], "the_16_nearest_atoms_from_the_guest_by_charge_Å": {"+2": [["Se", -1.41, -1.41, 1.41], ["Se", -1.44, 1.4, -1.41], ["Se", 1.41, 1.41, 1.44], ["Se", 1.41, -1.44, -1.41], ["Zn", 2.89, 2.89, -0.05], ["Zn", 0.05, 2.89, -2.9], ["Zn", 2.89, 0.05, -2.9], ["Zn", -0.09, 2.89, 2.92], ["Zn", 2.89, -0.09, 2.92], ["Zn", -2.92, -0.09, -2.89], ["Zn", -0.09, -2.92, -2.89], ["Zn", -2.92, 2.89, 0.08], ["Zn", 2.89, -2.93, 0.08], ["Zn", 0.06, -2.92, 2.92], ["Zn", -2.92, 0.06, 2.92], ["Zn", -2.92, -2.92, -0.06]], "+1, not settled": [["Se", 1.51, 1.51, 1.29], ["Se", 1.51, -1.29, -1.51], ["Se", -1.29, 1.51, -1.51], ["Se", -1.44, -1.44, 1.45], ["Zn", -2.85, -2.85, -0.11], ["Zn", 0.11, -2.85, 2.85], ["Zn", -2.85, 0.11, 2.85], ["Zn", -2.79, 2.95, -0.05], ["Zn", -2.79, 0.05, -2.95], ["Zn", 0.05, 2.95, 2.79], ["Zn", 2.95, -2.79, -0.05], ["Zn", 2.95, 0.05, 2.79], ["Zn", 0.05, -2.79, -2.95], ["Zn", 2.96, 2.96, -0.13], ["Zn", 0.12, 2.97, -2.97], ["Zn", 2.97, 0.12, -2.97]], "0, not settled": [["Se", -1.42, 1.42, -1.55], ["Se", 1.42, -1.42, -1.55], ["Se", -1.5, -1.5, 1.46], ["Se", 1.5, 1.5, 1.47], ["Zn", 2.84, -2.84, -0.06], ["Zn", -2.84, 2.84, -0.06], ["Zn", 2.87, -0.01, 2.85], ["Zn", -0.01, 2.88, 2.85], ["Zn", -0.01, -2.88, 2.86], ["Zn", -2.88, -0.01, 2.86], ["Zn", 2.87, 2.87, -0.04], ["Zn", -2.88, -2.88, -0.04], ["Zn", 2.87, 0.02, -2.92], ["Zn", 0.02, 2.87, -2.92], ["Zn", -2.87, -0.03, -2.92], ["Zn", -0.03, -2.87, -2.93]]}}}, "notes": {"on all the methods": ["Charges from +4 to −2 were calculated, in a supercell of 64 atoms whose images lie 11.4 Å apart. There, at one mean-value k-point, away from Γ, VASP relaxed 85 defect structures with PBEsol, and then, with r²SCAN, the best at each charge that the defect held. A relaxation stops, often at its first step in the second functional, once it is predicted to gain under 4 meV more in the first or 8 meV in the second (16 after its first step), and that gain is counted. One that runs out of steps may have up to 50 meV left. The size correction (after Kumagai and Oba) uses a static permittivity of 9.2. Of the structures in PBEsol, 24 began from random distortions on the reported site, at charges of +4, +3, +2, +1, 0 and −1. Where PBEsol left other forms near the best there, the lowest few were relaxed in r²SCAN too. That stage found no clearly lower state that is counted. Afterwards the best structure on the reported site was relaxed again in r²SCAN with another net moment: 4 μB at 0, 3 μB at −1 and 5 μB at −1. Such starting structures were picked by the spins that a hybrid or a second code had found in a first pass, by close d orbitals, or by the next charge's new spin. That gave a lower state, in the first supercell by 0.06 eV at 0 (from 0 to 4 μB) and 0.34 eV at −1 (from 1 to 5 μB). Each of two sites of Zn had its own search through the charges. The numbers here are for the site Zn1, on which the defect costs least in r²SCAN, to within 0.05 eV, at a charge of 0.", "The levels on the other site are only for information, and are from r²SCAN's energies in the first supercell, counted from HSE06's valence-band top. On Zn2 it costs 0.08 eV more in mid-gap, and has (+2/+1) at 1.30 eV; (+1/0) at 2.23 eV; (0/−1) at 2.27 eV.", "Only the nearest neighbours are listed, so longer bonds may be left out.", "An element's sites are numbered in the order in which the structure lists them.", "Every value leaves out spin–orbit coupling, which in r²SCAN narrows the host's gap by 0.12 eV (6%). It is strong in the 5d shell of W, so any level or spin that involves that shell is less sure.", "The host was relaxed with its symmetry kept. On a coarser k-mesh that both codes took, VASP's gap with the supercell's PAW files differs from our DFT code's in HSE06 by −0.019 eV (−0.7%), and in DD-RSH-CAM by −0.023 eV (−0.7%).", "DD-RSH-CAM's share of exact exchange comes from the electronic permittivity in r²SCAN, and wasn't made self-consistent. Fitted to the screening in the random-phase approximation on r²SCAN's bands, its inverse range is 1.22 Å⁻¹.", "The search can still miss a lower structure. In 91 settled defects of a random sample, twelve further random starting structures at each charge that they held lowered the least energy at some Fermi level by over 0.1 eV in 11, in r²SCAN's first supercell. The median of those falls was 0.4 eV (17% of the gap), and the largest 1.9 eV. Counting unstable charges too, 27 of 424 states fell by over 0.1 eV. This record's values include no such further random structures.", "To scale any error here, 0.1 eV is 4% of this crystal's gap in HSE06. The tests and other runs of ours that the methods' notes cite mostly used earlier builds of the programs."], "on r²SCAN": ["Aligned by the mean electrostatic potential, HSE06's valence-band top lies 0.34 eV below r²SCAN's, and its conduction-band bottom 0.20 eV above r²SCAN's, whose gap is 1.95 eV with the supercell's settings. Unless it is said below, a deep level stays put while those edges move, so its depth changes by that edge's shift.", "With r²SCAN, VASP also relaxed the states that are stable or nearly so in a larger supercell, of 128 atoms whose images lie 16.1 Å apart, and corrected them likewise. That changed their energies by +0.24 eV at +4, +0.16 eV at +3, +0.08 eV at +2, +0.11 eV at +1, +0.03 eV at 0 and +0.03 eV at −1. The results include those changes, while the structures and the relaxation that follows a capture are the first cell's. Any other charge takes the change of the nearest one that was repeated. Counting from the valence-band top, the first cell alone gave (+2/+1) at 1.35 eV; (+1/0) at 2.06 eV.", "No negative state was found to be stable in the gap (though the crossing (0/−1) lies only 0.20 eV inside the conduction band).", "At a charge of +2, with two unpaired electrons and 90% of the atoms' spin on one W, it has 4 Se at 2.45 Å, where Zn had 4 Se at 2.47 Å. At a charge of +1, with three unpaired electrons and 89% of the atoms' spin on one W, it has 4 Se at 2.50 Å, where Zn had 4 Se at 2.47 Å. At a charge of 0, with four unpaired electrons and 90% of the atoms' spin on one W, it has 4 Se at 2.54 to 2.58 Å, where Zn had 4 Se at 2.47 Å.", "These energies put the crystal 8 meV per atom above its competing phases of other formulas, which is within the functional's error, so it is taken as level with them, which narrows the chemical potentials' range or fixes them.", "At a charge of +1 the defect can capture a hole from the valence-band top, which frees 1.38 eV. The atoms then move, by 3.6 amu^½ Å in mass-weighted distance, and give 0.37 eV to phonons, so the emission peaks at 1.00 eV. Of that relaxation, 0.10 eV is the correction for the cell's size, mostly for the ions' polarisation beyond it. The motion and its forces are only those within the cell. By the forces that set off that motion, the phonons' mean energy is 22 meV, and so the Huang–Rhys factor is 17. That makes the band 0.21 eV wide at half its height in the cold, and 0.34 eV at 300 K. The two states' parabolas cross 0.67 eV up, which is the classical barrier to capture without light. Any error in HSE06's gap passes into these energies. Stiff modes rule the phonons' mean energy, so the Huang–Rhys factor is a lower bound. This isn't the light of a transition within W's own d or f shells, which wasn't calculated. In our tests of an earlier version of this method in GaN, emission peaks were 0.15 to 0.9 eV too low, or 4 to 26% of its gap.", "Where W has a partly filled d or f shell, its levels are less sure, since r²SCAN misplaces such a shell. The spin isn't settled, since in the first supercell, with one unpaired electron the charge of +1 lies only about 0.09 eV higher than with three; and with no unpaired electrons the charge of 0 lies only about 0.06 eV higher than with four.", "With the Fermi level at the valence-band top, the formation energy is 10.94 eV at a charge of −2. By these runs that charge is never stable, and in a larger cell the defect may not keep it.", "The size correction reaches 2.6 eV in the first supercell, so the energy at a charge of +4 and +3 is less sure. HSE06 often makes so wide a gap too narrow, by a few tenths of an eV or, in the widest, by over 2 eV, so levels may lie further from one edge or both than is given, and one just inside the true gap may be missed. The edges' error also passes into the formation energies of charged states, and of those with a shallow or localised carrier.", "The chemical potentials rest on energies at 0 K in r²SCAN, by our DFT code, of the elements, the host and any competing phases, each relaxed within its symmetry and searched for lower magnetic states in small cells. Those phases were picked from lists of known and predicted crystals by earlier calculations and learned potentials' estimates, so one may have been missed. Unmeasured cells that seem to be only the host with a little of the guest weren't counted."], "on HSE06": ["Our DFT code then relaxed the perfect cell and 13 of the defect's structures in HSE06, on the same lattice. The perfect cell's atoms hardly moved. The valence-band top and the gap of 2.50 eV are HSE06's by our DFT code for the crystal's own cell, whose atoms were relaxed likewise, but on a k-mesh and with its symmetry kept. That hardly changed the gap.", "At each structure's end our DFT code searched for a lower electronic state, with the net spin free. The atoms were held in that search, so it can miss a state that is lower only once they have moved. At a charge of −2 it found a state 0.16 eV lower, with a net moment of 4.0 μB, which isn't counted, since a carrier is in a band or a wide orbital there, which gains too much by exchange with itself in so small a cell.", "With r²SCAN, VASP also relaxed the states that are stable or nearly so in a larger supercell, of 128 atoms whose images lie 16.1 Å apart, and corrected them likewise. That changed their energies by +0.24 eV at +4, +0.16 eV at +3, +0.08 eV at +2, +0.11 eV at +1, +0.03 eV at 0 and +0.03 eV at −1. HSE06 wasn't run in that cell, and its energies at those charges are given the same changes. Any other charge takes the change of the nearest one that was repeated.", "As the Fermi level rises through the gap, the defect's charge goes from +2 to +1, then 0. (+2/+1) lies 1.27 eV above the valence-band top and 1.22 eV below the conduction-band bottom. (+1/0) lies 1.91 eV above the valence-band top and 0.59 eV below the conduction-band bottom. No negative state was found to be stable in the gap (though the crossing (0/−1) lies only 0.23 eV inside the conduction band).", "Counting from the valence-band top, the study from r²SCAN's energies, in the same gap, has (+2/+1) at 1.38 eV; (+1/0) at 1.98 eV.", "At a charge of +2, with two unpaired electrons and 77% of the atoms' spin on one W, it has 4 Se at 2.44 Å, where Zn had 4 Se at 2.47 Å. At a charge of +1, with three unpaired electrons and 77% of the atoms' spin on one W, it has 4 Se at 2.50 Å, where Zn had 4 Se at 2.47 Å. At a charge of 0, with four unpaired electrons and 75% of the atoms' spin on one W, it has 4 Se at 2.55 Å, where Zn had 4 Se at 2.47 Å.", "The defect's own relaxation in HSE06 gained 0.02 eV at +4, 0.02 eV at +3, 0.02 eV at +2, 0.01 eV at +1, 0.01 eV at 0, 0.02 eV at −1 and 0.03 eV at −2.", "At a charge of +1 the defect can capture a hole from the valence-band top, which frees 1.27 eV. The atoms then move, by 4.1 amu^½ Å in mass-weighted distance, and give 0.44 eV to phonons, so the emission peaks at 0.83 eV. Of that relaxation, 0.11 eV is the correction for the cell's size, mostly for the ions' polarisation beyond it. The motion and its forces are only those within the cell. By the forces that set off that motion, the phonons' mean energy is 22 meV, and so the Huang–Rhys factor is 20. That makes the band 0.23 eV wide at half its height in the cold, and 0.37 eV at 300 K. The two states' parabolas cross 0.39 eV up, which is the classical barrier to capture without light. Any error in HSE06's gap passes into these energies. Stiff modes rule the phonons' mean energy, so the Huang–Rhys factor is a lower bound. This isn't the light of a transition within W's own d or f shells, which wasn't calculated. This hybrid's light, as it's calculated here, wasn't checked against measurement.", "Where W has a partly filled d or f shell, its levels are less sure, since its starting structures and spins come from semilocal functionals, and a hybrid too can misplace such a shell.", "HSE06 often makes so wide a gap too narrow, by a few tenths of an eV or, in the widest, by over 2 eV, so levels may lie further from one edge or both than is given, and one just inside the true gap may be missed."], "on DD-RSH-CAM": ["Our DFT code then relaxed the perfect cell and 13 of the defect's structures in DD-RSH-CAM, on the same lattice. The perfect cell's atoms moved by up to 0.01 Å, which gained 0.02 eV, and the defect's structures were given the same moves beforehand. The valence-band top and the gap of 3.20 eV are DD-RSH-CAM's by our DFT code for the crystal's own cell, whose atoms were relaxed likewise, but on a k-mesh and with its symmetry kept. That hardly changed the gap. DD-RSH-CAM's share of exact exchange falls from 100% at short range to 16% at long range, which is the inverse of the crystal's electronic permittivity, and is half way between at 0.4 Å.", "At each structure's end our DFT code searched for a lower electronic state, with the net spin free. The atoms were held in that search, so it can miss a state that is lower only once they have moved. At a charge of −2 it found a state 0.27 eV lower, with a net moment of 4.0 μB, which isn't counted, since a carrier is in a band or a wide orbital there, which gains too much by exchange with itself in so small a cell.", "With r²SCAN, VASP also relaxed the states that are stable or nearly so in a larger supercell, of 128 atoms whose images lie 16.1 Å apart, and corrected them likewise. That changed their energies by +0.24 eV at +4, +0.16 eV at +3, +0.08 eV at +2, +0.11 eV at +1, +0.03 eV at 0 and +0.03 eV at −1. DD-RSH-CAM wasn't run in that cell, and its energies at those charges are given the same changes. Any other charge takes the change of the nearest one that was repeated.", "As the Fermi level rises through the gap, the defect's charge goes from +2 to +1, then 0, then −1. (+2/+1) lies 1.50 eV above the valence-band top and 1.70 eV below the conduction-band bottom. (+1/0) lies 2.20 eV above the valence-band top and 1.00 eV below the conduction-band bottom. (0/−1) lies 3.07 eV above the valence-band top and 0.13 eV below the conduction-band bottom.", "Counting from the valence-band top, the study from r²SCAN's energies, in HSE06's gap of 2.5 eV, has (+2/+1) at 1.38 eV; (+1/0) at 1.98 eV. That puts (+2/+1) 1.12 eV and (+1/0) 0.51 eV below HSE06's conduction-band bottom.", "At a charge of +2, with two unpaired electrons and 79% of the atoms' spin on one W, it has 4 Se at 2.43 Å, where Zn had 4 Se at 2.47 Å. At a charge of +1, with three unpaired electrons and 78% of the atoms' spin on one W, it has 4 Se at 2.49 Å, where Zn had 4 Se at 2.47 Å. At a charge of 0, with four unpaired electrons and 77% of the atoms' spin on one W, it has 4 Se at 2.53 to 2.57 Å, where Zn had 4 Se at 2.47 Å. At a charge of −1, with five unpaired electrons and 73% of the atoms' spin on one W, it has 4 Se at 2.55 to 2.60 Å, where Zn had 4 Se at 2.47 Å.", "The defect's own relaxation in DD-RSH-CAM gained 0.02 eV at +4, 0.03 eV at +3, 0.02 eV at +2, 0.01 eV at +1, 0.01 eV at 0, 0.02 eV at −1 and 0.11 eV at −2.", "At a charge of +2 the defect can capture an electron from the conduction-band bottom, which frees 1.70 eV. The atoms then move, by 4.2 amu^½ Å in mass-weighted distance, and give 0.40 eV to phonons, so the emission peaks at 1.30 eV. Of that relaxation, 0.08 eV is the correction for the cell's size, mostly for the ions' polarisation beyond it. The motion and its forces are only those within the cell. By the forces that set off that motion, the phonons' mean energy is 23 meV, and so the Huang–Rhys factor is 17. That makes the band 0.23 eV wide at half its height in the cold, and 0.35 eV at 300 K. The two states' parabolas cross 1.1 eV up, which is the classical barrier to capture without light. Any error in DD-RSH-CAM's gap passes into these energies. Stiff modes rule the phonons' mean energy, so the Huang–Rhys factor is a lower bound. This isn't the light of a transition within W's own d or f shells, which wasn't calculated. This hybrid's light, as it's calculated here, wasn't checked against measurement.", "Where W has a partly filled d or f shell, its levels are less sure, since its starting structures and spins come from semilocal functionals, and a hybrid too can misplace such a shell."]}, "run_times": ["HSE06 single point, with a search for lower states, in our DFT code, 2 runs (64 atoms): 272 to 278 s each on 8 vCPUs (AMD EPYC).", "HSE06 relaxation, with a search for lower states, in our DFT code, 14 runs (64 atoms): 144 to 4,878 s each on 8 vCPUs (AMD EPYC, Intel Xeon).", "HSE06 band edges of the host in our DFT code, 2 runs (16 atoms): 53 to 92 s each on 16 vCPUs (Intel Xeon).", "HSE06 relaxation of the host's own cell in our DFT code (16 atoms): 105 s on 8 vCPUs (Intel Xeon).", "DD-RSH-CAM single point, with a search for lower states, in our DFT code, 2 runs (64 atoms): 599 to 2,284 s each on 8 vCPUs (Intel Xeon).", "DD-RSH-CAM relaxation, with a search for lower states, in our DFT code, 15 runs (64 atoms): 867 to 5,583 s each on 8 vCPUs (AMD EPYC, Intel Xeon).", "DD-RSH-CAM band edges of the host in our DFT code, 2 runs (16 atoms): 64 to 142 s each on 16 vCPUs (AMD EPYC, Intel Xeon).", "DD-RSH-CAM relaxation of the host's own cell in our DFT code (16 atoms): 224 s on 8 vCPUs (Intel Xeon).", "HSE06 single point of a reference in our DFT code, 2 runs (1 to 2 atoms): 14 to 24 s each on 8 vCPUs (AMD EPYC).", "r²SCAN single point, with a search for lower states, in our DFT code, 4 runs (64 atoms): 57 to 319 s each on 8 vCPUs (AMD EPYC, Intel Xeon).", "r²SCAN single point of a reference in our DFT code, 2 runs (1 to 2 atoms): 4 to 8 s each on 8 vCPUs (AMD EPYC, Intel Xeon)."]}